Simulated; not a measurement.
{"formula": "Nb2CoIr5", "space_group": "Amm2", "property": "Bader charges", "method": {"name": "r²SCAN, with Bader's analysis of the density", "program": "our DFT code", "known_error": "In our tests on over 100 crystals, our DFT code's and VASP's mean charges of an element differed by 0.01 e in the median, and by about 0.3 e at most, in perchlorates, where our DFT code's match a calculation with all the electrons."}, "notes": ["Sites are numbered by element in the order of the structure's list, and are given only where an element's atoms differ by 0.05 e or more.", "A Bader charge is not an oxidation state: in a salt it's usually smaller, and in an alloy it also counts how the atoms share the space.", "Our own script averages the atoms' charges, and gives any maximum of the density on a bond between two like atoms of a non-metal or metalloid to those atoms.", "Electrons between the atoms, as in an electride, count as an atom's unless the density has a maximum there.", "The values leave out spin–orbit coupling.", "The remaining notes are on the crystal's structure and ground state.", "r²SCAN puts the magnetic metals Cr, Fe and Co too low in energy beside many of their compounds, so one that has been made can seem unstable, most of all where that element is among its competing phases.", "r²SCAN can give a metal moments that are too large, or that the real one lacks, and can choose the wrong order."], "values": {"mean_charges_e": {"Nb": 1.59, "Co": 0.17, "Ir": -0.67}, "charges_of_unlike_sites_e": {"Ir1": -0.55, "Ir2": -0.69, "Ir3": -0.72}, "mean_basin_volumes_Å3": {"Nb": 11.3, "Co": 10.9, "Ir": 16.5}}, "structure": {"cell": {"a": 4.417, "b": 5.518, "c": 9.52}, "sites": [["Nb", "2a", 0, 0, 0], ["Nb", "2b", 0.5, 0, 0.3342], ["Co", "2a", 0, 0, 0.5015], ["Ir", "2b", 0.5, 0, 0.8283], ["Ir", "4d", 0, 0.2448, 0.7484], ["Ir", "4e", 0.5, 0.242, 0.5805]], "relaxed_in": "r²SCAN", "starting_structure": "a calculated one from the Open Quantum Materials Database"}, "ground_state": {"method": "r²SCAN", "program": "our DFT code", "energy_above_hull_meV_per_atom": 8, "magnetic_order": "antiferromagnetic"}, "run_times": {"this_property": ["Our DFT code, r²SCAN single point with Bader charges (16 atoms, 378 k-points, spin-polarised): 2.1 min on 16 vCPUs (AMD EPYC)."]}}